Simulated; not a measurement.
{"formula": "ZnNi2O3(O2)", "space_group": "Pmmn", "property": "electric field gradients and quadrupole couplings", "method": {"name": "r²SCAN+U+rVV10 (U = 2.4 eV on Ni)", "program": "our DFT code", "known_error": "In our tests on 74 crystals, none a known magnet or with a U, 83 quadrupole couplings lay typically 10% from the measured ones, but small ones can be far off, and in four salts with nearly degenerate d orbitals Fe's Mössbauer splittings were mostly 1.6 to 3 times too large."}, "notes": ["The gradients are for atoms at rest. Vzz is the tensor's principal value of largest size. A coupling is the size of eQVzz/h, for the isotope's tabulated quadrupole moment Q (Stone, IAEA, INDC(NDS)-0833, 2021). A site's number counts its element's sites in the structure's order.", "The gradient at Ni is less sure than the known error says. In our repeats of gradients over 0.3 × 10²¹ V/m² that passed our other checks, our DFT code's and VASP's sizes differed by over a quarter at 17 of 48 sites of Ni and 12 of 44 of Ir, against 4% of all others.", "The gradients are those of the magnetic state, whose order, uneven filling of the orbitals or slight distortion can give a site a gradient or an asymmetry that the structure's symmetry forbids. Where it makes a site's atoms differ, the largest is given. An NQR line leaves out the hyperfine field of that order, which would split it.", "The remaining notes are on the crystal's structure and ground state.", "r²SCAN+U+rVV10 can choose the wrong magnetic order, or give one to a crystal that really has none."], "caution": "Some of these results are doubtful; see the notes after them.", "values": {"sites": {"Zn": {"Vzz_1e21_V_per_m2": 12.2, "asymmetry": 0.8, "Vzz_axis": "along c", "isotope": "67Zn", "quadrupole_coupling_size_MHz": 35.9, "highest_NQR_line_MHz": 9.83}, "Ni": {"Vzz_1e21_V_per_m2": 3.77, "asymmetry": 0.36, "isotope": "61Ni", "quadrupole_coupling_size_MHz": 14.8, "highest_NQR_line_MHz": 7.55}, "O1": {"Vzz_1e21_V_per_m2": -3.38, "asymmetry": 0.49, "isotope": "17O", "quadrupole_coupling_size_MHz": 2.1, "highest_NQR_line_MHz": 0.602}, "O2": {"Vzz_1e21_V_per_m2": -8.03, "asymmetry": 0.35, "isotope": "17O", "quadrupole_coupling_size_MHz": 4.97, "highest_NQR_line_MHz": 1.46}, "O3": {"Vzz_1e21_V_per_m2": 21.9, "asymmetry": 0.81, "isotope": "17O", "quadrupole_coupling_size_MHz": 13.5, "highest_NQR_line_MHz": 3.69}}}, "structure": {"origin_choice": 2, "cell": {"a": 3.778, "b": 10.46, "c": 5.573}, "sites": [["Zn", "2a", 0.25, 0.25, 0.2717], ["Ni", "4e", 0.25, 0.5974, 0.9827], ["O", "2b", 0.25, 0.75, 0.788], ["O", "4e", 0.25, 0.0793, 0.0831], ["O", "4e", 0.25, 0.6869, 0.2949]], "relaxed_in": "r²SCAN+U+rVV10 (U = 2.4 eV on Ni)", "starting_structure": "a calculated one from the Alexandria database"}, "ground_state": {"method": "r²SCAN+U+rVV10", "program": "our DFT code", "energy_above_hull_meV_per_atom": 325, "magnetic_order": "antiferromagnetic", "kind_of_order_is_decided_in_this_method": false}, "notes_on_the_results": {"notes": ["At Ni, O1, O2 and O3, a coarser mesh of k-points may change the gradient by up to a quarter, or by 0.04 × 10²¹ V/m² where it is small.", "Where the asymmetry is near 1, Vzz's sign and axis say little.", "The remaining notes are on the crystal's structure and ground state.", "The magnetic order is undecided, since the lowest states are too close to rank with confidence.", "The electrons with a U may settle in several states, and this is the lowest that a search found in this cell.", "The crystal's O₂ or O₃ groups have unpaired electrons, which r²SCAN+U+rVV10 spreads into a band. The superoxides of K, Rb and Cs are really insulators (Kováčik et al., 2012, arXiv:1206.1423), and this crystal may well be one too."]}, "run_times": {"this_property": ["Our DFT code, r²SCAN+U+rVV10 single point with electric field gradients, 2 runs (32 atoms, spin-polarised): 55 s (126 k-points) and 67 s (240 k-points) on 16 vCPUs (AMD EPYC)."]}}